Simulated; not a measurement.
{"formula": "YPSe3S", "space_group": "P-1", "property": "band gap", "method": {"name": "HSE06, without phonons or spin–orbit coupling, but for the values that name the coupling", "program": "dft", "known_error": "In our tests on 150 semiconductors to which it gave 1 to 4 eV, HSE06 missed the measured gap by 0.3 eV on average, and was up to about 1 eV too narrow in ionic ones."}, "notes": ["HSE06's band edges were sought on its k-mesh, at points where the ground state's bands lie at or near their edges, and where its own levels pointed to a narrower gap. So a place that symmetry doesn't fix is usually taken from those bands, and is only rough.", "Coordinates of k are in the reciprocal axes of the conventional cell."], "caution": "The crystal's structure or ground state is in some doubt; see the notes after the results.", "structure": {"cell": {"a": 6.664, "b": 6.819, "c": 7.162, "alpha": 84.92, "beta": 88.39, "gamma": 80.21}, "sites": [["Y", "2i", 0.2122, 0.1963, 0.0662], ["P", "2i", 0.3076, 0.7704, 0.7986], ["Se", "2i", 0.0753, 0.0421, 0.7341], ["Se", "2i", 0.1225, 0.533, 0.7679], ["Se", "2i", 0.4276, 0.2614, 0.3846], ["S", "2i", 0.3949, 0.7772, 0.0727]], "relaxed_in": "r²SCAN+rVV10", "starting_structure": "a calculated one from the Open Quantum Materials Database"}, "values": {"band_gap_eV": 2.15, "gap_type": "indirect", "valence_top_at": "near k = (0.4, 0, −0.17)", "conduction_bottom_at": "near k = (0.06, 0.02, 0.25)", "least_direct_gap_eV": 2.23, "least_direct_gap_at": "near k = (0.1, −0.02, 0.34)", "band_gap_with_spin_orbit_eV": 2.14}, "ground_state": {"method": "r²SCAN+rVV10", "program": "dft", "energy_above_hull_meV_per_atom": 15, "band_gap_eV": 1.59, "magnetic_order": "none"}, "notes_on_the_results": {"notes": ["The gap with spin–orbit coupling is HSE06's, less the 0.01 eV that the coupling takes from the gap in r²SCAN on this structure.", "The remaining notes are on the crystal's structure and ground state.", "Another structure of this formula, one from OQMD in space group P-1 too but with its atoms arranged differently, lies 13 meV per atom below the crystal."]}, "run_times": {"this_property": ["HSE06 single point with band energies (12 atoms, 36 k-points, bands at 10 k-points): 29 s on 16 vCPUs (AMD EPYC).", "r²SCAN single point (12 atoms, 36 k-points): 11 s on 4 vCPUs (AMD EPYC).", "r²SCAN single point (12 atoms, 140 k-points): 12 s on 16 vCPUs (AMD EPYC).", "r²SCAN single point with band energies, 2 runs (12 atoms, 36 k-points): 9 s (bands at 66 k-points) and 17 s (bands at 126 k-points) on 16 vCPUs (AMD EPYC).", "r²SCAN single point with band energies, 2 runs (12 atoms, 36 k-points, bands at 15 k-points): 17 to 18 s each on 4 vCPUs (AMD EPYC).", "r²SCAN+SOC single point with band energies (12 atoms, 36 k-points, with a search for the band edges over many further k-points): 17 s on 16 vCPUs (AMD EPYC).", "Together these used 25 vCPU-minutes.", "Of these, the runs added for a study of the band edges with spin–orbit coupling (methods run: r²SCAN, r²SCAN+SOC) used 18 vCPU-minutes.", "A calculation may also rest on runs that weren't added for it."]}}